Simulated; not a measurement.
{"formula": "HgCd4Te5", "space_group": "R3m", "property": "orbital make-up of the electronic states", "method": {"name": "r²SCAN+rVV10, with Löwdin's projections of the states", "program": "our DFT code", "known_error": "In our tests on 61 crystals, our DFT code and VASP agreed within 0.05 eV on a centre and 1 point on a share nine times in ten, but another choice of orbitals often changes a share by 10 to 60% of itself, and typically moves a centre by 0.1 eV, or by 0.3 for an early metal's d and 0.7 for a metal's p."}, "notes": ["Our DFT code projects the states on free atoms' orbitals, made orthogonal by Löwdin's method, and our own script averages over energy, so counts and shares are approximate.", "A shell's centre is the mean energy of the middle 80% of its filled states, over all its element's atoms, and its marks are the means around their 10% and 90% points. Its count includes its share of the bonds, so a formally empty shell has one too.", "In our tests against measurement (in arXiv:1505.05245 and arXiv:2007.11150), r²SCAN put the d states of Zn and Cd 1.6 to 3.2 eV too high.", "Energies are from the valence-band top, and states are counted down to −17 eV. A shell may have gaps between its marks, so its centre is a mean and needn't be a level. Weight in a distant band can pull a mark far out, and the centre too.", "The shares of the highest filled and the lowest empty state are means over any states that are degenerate with them. Those within 0.3 eV can differ, since a flatter band nearby can outweigh that state.", "These states are calculated without spin–orbit coupling, which would split Hg 5d and Te 5p, and could mix or swap the make-up of the band edges.", "The remaining notes are on the crystal's structure and ground state.", "The ground state's two gaps alone don't show whether spin–orbit coupling has inverted the bands.", "Without spin–orbit coupling, a narrow gap in r²SCAN+rVV10 of a compound of Sb, Te, Hg or Tl can be too wide as well as too narrow.", "With spin–orbit coupling a gap in r²SCAN+rVV10 is usually too narrow, unless the bands are inverted, so it needn't be nearer the real one than the gap without."], "caution": "Some of these results are doubtful; see the notes after them.", "structure": {"cell": {"a": 4.61, "c": 56.436}, "sites": [["Hg", "3a", 0, 0, 0], ["Cd", "3a", 0, 0, 0.2], ["Cd", "3a", 0, 0, 0.3999], ["Cd", "3a", 0, 0, 0.5999], ["Cd", "3a", 0, 0, 0.8], ["Te", "3a", 0, 0, 0.0501], ["Te", "3a", 0, 0, 0.25], ["Te", "3a", 0, 0, 0.45], ["Te", "3a", 0, 0, 0.6499], ["Te", "3a", 0, 0, 0.85]], "relaxed_in": "r²SCAN+rVV10", "starting_structure": "a calculated one from the Alexandria database"}, "values": {"filled_shells": {"Hg 5d": {"electrons_per_atom": 10.0, "centre_eV": -6.76, "lower_mark_eV": -7.0, "upper_mark_eV": -6.1}, "Cd 4d": {"electrons_per_atom": 10.0, "centre_eV": -8.47, "lower_mark_eV": -8.6, "upper_mark_eV": -8.1}, "Te 5s": {"electrons_per_atom": 1.9, "centre_eV": -10.98, "lower_mark_eV": -11.4, "upper_mark_eV": -7.4}, "Te 5p": {"electrons_per_atom": 5.0, "centre_eV": -2.15, "lower_mark_eV": -4.8, "upper_mark_eV": -0.8}}, "shares_within_0.3_eV_of_the_valence_band_top_percent": {"Te 5p": 91, "Hg 5d": 4, "Cd 4d": 2, "the rest": 3}, "shares_within_0.3_eV_of_the_conduction_band_bottom_percent": {"Te 5p": 22, "Te 5s": 20, "the rest": 58}, "shares_of_the_highest_filled_state_percent": {"Te 5p": 91, "Hg 5d": 5, "Cd 4d": 2, "the rest": 2}, "shares_of_the_lowest_empty_state_percent": {"Te 5s": 24, "Te 5p": 9, "the rest": 67}}, "ground_state": {"method": "r²SCAN+rVV10", "program": "our DFT code", "energy_above_hull_meV_per_atom": 2, "magnetic_order": "none"}, "notes_on_the_results": {"notes": ["The rest of the states lies in shells that aren't named, such as most elements' outer s, or in no orbital, as between the atoms. At the conduction-band bottom it is so large that the named shells are a poor description. Most metals' empty p shells aren't projected on, so their neighbours' counts and shares take in part of that weight."]}, "run_times": {"this_property": ["Our DFT code, r²SCAN+rVV10 single point with density of states (10 atoms, 8×8×8 k-mesh, 14×14×14 k-mesh for the density of states): 92 s on 16 vCPUs (AMD EPYC)."]}}